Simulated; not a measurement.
{"formula": "Sc2SiSe", "space_group": "P4/mmm", "property": "Bader charges", "method": {"name": "r²SCAN, with Bader's analysis of the density", "program": "our DFT code", "known_error": "In our tests on over 100 crystals, our DFT code's and VASP's mean charges of an element differed by 0.01 e in the median, and by about 0.3 e at most, in perchlorates, where our DFT code's match a calculation with all the electrons."}, "notes": ["Sites are numbered by element in the order of the structure's list, and are given only where an element's atoms differ by 0.05 e or more.", "A Bader charge is not an oxidation state: in a salt it's usually smaller, and in an alloy it also counts how the atoms share the space.", "Our own script averages the atoms' charges, and gives any maximum of the density on a bond between two like atoms of a non-metal or metalloid to those atoms.", "Electrons between the atoms, as in an electride, count as an atom's unless the density has a maximum there."], "values": {"mean_charges_e": {"Sc": 1.59, "Si": -1.75, "Se": -1.43}, "charges_of_unlike_sites_e": {"Sc1": 1.63, "Sc2": 1.56}, "mean_basin_volumes_Å3": {"Sc": 11.4, "Si": 30.3, "Se": 28.4}}, "structure": {"cell": {"a": 3.87, "c": 5.448}, "sites": [["Sc", "1a", 0, 0, 0], ["Sc", "1d", 0.5, 0.5, 0.5], ["Si", "1b", 0, 0, 0.5], ["Se", "1c", 0.5, 0.5, 0]], "relaxed_in": "r²SCAN", "starting_structure": "a calculated one from the Alexandria database"}, "ground_state": {"method": "r²SCAN", "program": "our DFT code", "energy_above_hull_meV_per_atom": 70, "magnetic_order": "none"}, "notes_on_the_results": {"notes": ["The remaining notes are on the crystal's structure and ground state.", "Another structure of this formula, one from Alexandria in space group Cmcm, lies 67 meV per atom below the crystal."]}, "run_times": {"this_property": ["Our DFT code, r²SCAN single point with Bader charges (4 atoms, 2,592 k-points): 19 s on 4 vCPUs (Intel Xeon)."]}}